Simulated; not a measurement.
{"formula": "Ca2PdZn2", "space_group": "Immm", "property": "relaxed structure and formation energy", "method": {"name": "r²SCAN", "program": "dft", "known_error": "On alloys and other crystals with few anions or none in our tests, it missed measured formation enthalpies by 0.05 eV per atom and volumes by 1.5% on average. Its competing phases and elements may have used any of our builds. Put on one zero, their energies agreed within 0.13 meV per atom in nine of ten, but about one magnetic run in fifty ended in another state."}, "notes": ["A learned potential took the relaxation's first steps, and DFT finished it. No distortion of lower symmetry was looked for, except any that an order of spins or orbitals brings, so the crystal may be unstable against one.", "The hull is built from a list of measured and predicted phases of these elements, in the same method. Most of those were relaxed by a learned potential and then loosely by DFT, which in a few left the potential's cell as it was.", "In our tests the cohesive energies of 22 transition metals missed by 0.4 eV per atom on average, and a compound carries its elements' errors in proportion.", "The states at the Fermi level are averaged over about 0.1 eV.", "The formation energy is relative to fcc Ca, fcc Pd (ferromagnetic in r²SCAN, unlike the real metal; the moments lower that metal by about 10 meV per Pd atom) and hcp Zn.", "Our list of phases has no other structure of this formula, so none was compared."], "values": {"formation_energy_eV_per_atom": -0.48, "energy_above_hull_meV_per_atom": 23, "cohesive_energy_eV_per_atom": 2.72, "band_gap_eV": 0.0, "states_at_fermi_level_per_eV_per_atom": 0.55, "unenhanced_sommerfeld_coefficient_mJ_per_K2_per_mol_of_atoms": 1.29, "density_g_per_cm3": 4.84, "volume_Å3_per_atom": 21.79, "magnetic_order": "none", "dimensions_of_bonding": 3, "is_polar": false, "nearest_neighbours_Å": {"Zn–Zn": 2.51, "Pd–Zn": 2.63, "Ca–Pd": 3.07}, "neighbours": {"Ca": "4 Pd (2 at 3.07 and 2 at 3.72 Å), 6 Zn at 3.17 Å and 5 Ca (1 at 3.53 and 4 at 3.61 Å)", "Pd": "4 Zn at 2.63 Å and 8 Ca (4 at 3.07 and 4 at 3.72 Å) [distorted icosahedron]", "Zn": "2 Zn at 2.51 and 2.52 Å, 2 Pd at 2.63 Å and 6 Ca at 3.17 Å"}, "lowest_mixture_of_other_formulas": [{"formula": "Ca3Pd2Zn2", "space_group": "Pbcm", "share_of_atoms": 0.7, "formation_energy_eV_per_atom": -0.583, "structure_is_by_analogy": true}, {"formula": "CaZn2", "space_group": "Imma", "share_of_atoms": 0.3, "formation_energy_eV_per_atom": -0.318, "structure_is_from": "the Materials Project"}], "energy_above_that_mixture_meV_per_atom": 23}, "structure": {"cell": {"a": 4.634, "b": 5.032, "c": 9.348}, "sites": [["Ca", "4i", 0, 0, 0.3113], ["Pd", "2b", 0, 0.5, 0.5], ["Zn", "4g", 0, 0.2494, 0]], "relaxed_in": "r²SCAN", "before_relaxation": {"source": "a calculated one from the Alexandria database", "space_group": "Immm", "cell": {"a": 4.629, "b": 5.201, "c": 9.289}, "sites": [["Ca", "4i", 0, 0, 0.3099], ["Pd", "2b", 0, 0.5, 0.5], ["Zn", "4g", 0, 0.2497, 0]]}}, "notes_on_the_results": {"notes": ["The relaxed crystal is itself among the listed phases, one from Alexandria.", "No lower state came from starting with parallel or opposed spins. The first, coarse run had moments, which died in the relaxation."]}, "run_times": {"relaxation_and_ground_state": ["The learned potential PET-MAD, first guess at the structure, which DFT may not use (5 atoms): 15 s on 4 vCPUs (AMD EPYC).", "r²SCAN single point, 10 runs: from 5 s (5 atoms, 300 k-points, light settings) to 21 s (10 atoms, 150 k-points, spin-polarised, light settings) on 4 vCPUs (AMD EPYC), summing to 2.0 min.", "r²SCAN single point, 2 runs (10 atoms, 192 k-points, spin-polarised, light settings): 11 to 12 s each on 16 vCPUs (AMD EPYC).", "r²SCAN relaxation, 3 runs (5 atoms, 6 steps): from 9 s (864 k-points) to 15 s (360 k-points, spin-polarised) on 16 vCPUs (AMD EPYC), summing to 38 s.", "r²SCAN single point with band energies (5 atoms, 432 k-points, bands at 326 k-points): 24 s on 4 vCPUs (AMD EPYC).", "Together these used 27 vCPU-minutes."]}}